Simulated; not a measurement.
{"step": "Ti(N(CH3)2)3(Cp)* → Ti(cyclo[CCHCHCHCH])(N(CH3)2)3* + H*", "covered_by": "Ti*, 32 in the cell, or 17.6 a nm²", "abbreviations": {"Cp": "cyclopentadienyl, C5H5"}, "face": "C54-TiSi₂(111)", "about": "Part of a network of reactions for the thermal atomic layer deposition of TiSi2 on itself. The slab was cut from the crystal at rev-vdW-DF2's lattice (a = 4.805, b = 8.267, c = 8.541 Å), and is 6.9 Å thick, with its lowest 42% of atoms held and Si outermost. In rev-vdW-DF2 it had the lowest surface energy of 26 endings of 9 low-index faces that aren't polar, each in its smallest cell, at chemical potentials midway between those of the film's equilibria with its two neighbouring solids. In rev-vdW-DF2's tests of this slab with Cl, CO and an adatom, a finer k-mesh than the energies' moved an energy of adsorption by up to 0.01 eV (1.1%), a wider cell (where the site was the same) by 0.006 eV (0.5%), and more held layers by 0.04 eV (3.5%), where the percentages are of those energies' mean size. The film is taken to be this form of the crystal, though it may grow in another, or be amorphous.", "method": "Plane-wave PAW DFT in our DFT code. rev-vdW-DF2 made the structures and vibrations, from starts that learned potentials proposed, and r²SCAN+rVV10, optB88-vdW and RPBE are single points on those structures. optB88-vdW is close kin to rev-vdW-DF2, so their agreement shows little. RPBE has no dispersion, so it binds large fragments too weakly, to the slab and to each other. A star marks what is adsorbed. Energies are electronic, with no zero-point energy unless they say so. PET-MAD ran with D3 dispersion. The slab is Ti32Si64, with its lowest 40 atoms held, in a cell of 1.82 nm² by 27.5 Å, with a dipole correction. Its k-mesh is 2×2 shifted for structures and 2×2 shifted for energies, which are extrapolated from a Gaussian smearing of 0.2 eV. Each energy had a search for lower electronic states. rev-vdW-DF2's also tested for a magnet, and the other methods have spin only where it found one. In a bond or a structure the slab's atoms are marked (s) and the layer's (l), and z is from the slab's highest atom under the layer alone. Atoms count as bonded within 1.22 times the sum of their covalent radii plus 0.1 Å, and hollows of different stacking aren't told apart. Wavenumbers are with the slab held still, so by the reduced mass the stretch of a bond to one of its atoms is too low, by up to about half where that atom is much the lighter. The layer is held still too, so the stretch of a heavy atom's bond to one of its light atoms can be several times too low. The layer serves as the surface. Its atoms stay near their places in the lowest arrangement found in which all touch the slab, and none of the slab's moves by over about 1.8 Å. Each energy is taken against that layer alone. Whatever the equation names is added to the whole layer. Whether such a layer would form, or last at a process's temperature, isn't tested here. Each reactant and product is at its lowest found, in a cell of its own with the whole layer.", "the_layer_alone_in_rev-vdW-DF2": {"copies_by_their_bonds": {"Ti to 3 Si and 1 Ti": 8, "Ti to 1 Si": 8, "Ti to 2 Si": 8, "Ti to 4 Si and 2 Ti": 8}, "contacts_of_bonding_length_between_copies": {"Ti–Ti": 104}, "it_rebuilds_the_face": "It moves atoms of the slab by up to about 0.9 Å."}, "search": "The learned potential PET-MAD began 18 scans and 40 guesses with the bonds half made, and refined the lowest. DFT tried 3 of its lowest paths, and a lower one may exist. Moves between sites are taken to be faster than the step.", "known_errors": ["Against 15 barriers of small molecules on Ru, Rh, Ir and NiAl, derived from measurements (three are those of functionals that match molecular beams, one of them RPBE), the mean absolute error was 0.41 eV (46% of the mean size) in rev-vdW-DF2, 0.50 (55%) in r²SCAN+rVV10, 0.35 (39%) in optB88-vdW and 0.16 (18%) in RPBE. On average rev-vdW-DF2 put the 7 from the gas 0.56 eV (77%) too low, the 5 splittings on the surface 0.29 eV (31%) too low and the 3 recombinations 0.28 eV (22%) too high. In rev-vdW-DF2, 29 differences between them of over 0.2 eV (0.87 on average) were 58% off, and 86% had the right sign. So rev-vdW-DF2 missed our pass mark (0.2 eV and 25%, with differences under 50% off and 85% right in sign). RPBE met it. Trends between faces are barely tested. No measured case had a halogen, a precursor or a large ligand, or was on Mo or a silicide.", "In all 26 whole reactions that were checked against tabulated enthalpies (of metal halides, carbonyls and RuO₄), all four methods put the way from the gaseous precursor to the film too far uphill, by a mean 1.6 to 1.9 eV a molecule (47% to 57% of the mean size). Their spread doesn't show this error, and how it's shared among the steps is unknown.", "That check is of clean faces. Among spectators only two values were checked, water's binding among O on Ru and CO's barrier to burning among O on Rh (with 0.44 of a layer, against the measured 0.5), and the mean absolute error was 0.18 eV (20% of the mean size) in rev-vdW-DF2, 0.33 (37%) in r²SCAN+rVV10, 0.18 (21%) in optB88-vdW and 0.27 (30%) in RPBE. These are too few for a pass.", "A lower arrangement may exist. A fragment that is no step's reactant has seldom had such a start.", "Of 161 random states and tops on covered faces, a search twice as long from another seed found one lower by over 0.1 eV for 29 (18%), by 1.12 eV at most, and only a higher one for 25. It found one for 1 of the 2 that had none.", "In 14 random cases with no spin in the narrower cells, VASP's r²SCAN+rVV10 gave the saddles' heights over their two ends within 0.008 eV of this program's on average (1.0% of their mean size), and 0.04 eV at worst."], "outcome": "The top is a saddle that was converged on DFT's forces, with a negative curvature along its mode. DFT relaxations from its two sides gave the structures before and after it. Those could stop at 0.05 eV/Å, so either may be a shelf and no true minimum.", "top_above_the_reactants_eV": {"covered": {"rev-vdW-DF2": 0.19, "r²SCAN+rVV10": 0.1, "optB88-vdW": 0.13, "RPBE": 0.13, "range": "0.09 eV, 65% of their mean size (0.09 eV without RPBE)"}, "clean": {"rev-vdW-DF2": 1.04, "r²SCAN+rVV10": 1.11, "optB88-vdW": 1.17, "RPBE": 1.35}}, "top_above_the_free_molecule_eV": {"covered": {"rev-vdW-DF2": -3.42, "r²SCAN+rVV10": -3.68, "optB88-vdW": -3.45, "RPBE": -0.82, "range": "2.86 eV, 101% of their mean size (0.26 eV without RPBE)", "signs": "agree"}, "clean": {"rev-vdW-DF2": -0.19, "r²SCAN+rVV10": -0.25, "optB88-vdW": -0.21, "RPBE": 1.83}}, "rise_of_the_top_from_the_clean_face_eV": {"rev-vdW-DF2": -3.23, "r²SCAN+rVV10": -3.43, "optB88-vdW": -3.24, "RPBE": -2.65, "range": "0.78 eV, 25% of their mean size (0.20 eV without RPBE)", "signs": "agree"}, "rates": {"about": "By transition-state theory, at kT/h over the highest in free energy of the top and the two sides, with no tunnelling, diffusion or count of equivalent paths. Where two fragments meet, a constant is per site, and is to be multiplied by both coverages. The adsorbate's atoms vibrate harmonically on a rigid slab, with imaginary modes and those under 50 cm⁻¹ raised to that, which understates the entropy of what is loosely bound. They leave out the layer's own vibrations and the entropy of its arrangements. The products apart have no energy here, so no rise to them is counted.", "°C": [200, 300, 400], "forward": {"rev-vdW-DF2_zero_point_change_to_the_top_eV": -0.08, "rev-vdW-DF2_prefactor_over_the_top_at_300_°C_per_s": "2.4e+13", "log10_rate_constant_per_s": {"rev-vdW-DF2": [12.2, 12.4, 12.6], "r²SCAN+rVV10": [13.0, 13.1, 13.1], "optB88-vdW": [12.8, 12.9, 13.1], "RPBE": [12.8, 13.0, 13.1], "range": [0.8, 0.7, 0.5], "range_without_RPBE": [0.8, 0.7, 0.5]}}, "from_the_gas": {"about": "Of an ideal gas that is trapped at every collision, and then either leaves or takes this step, on 15 sites a nm².", "collisions_per_site_and_s_at_10_Pa": [5200.0, 4700.0, 4300.0], "log10_chance_per_collision": {"rev-vdW-DF2": [0.0, 0.0, 0.0], "r²SCAN+rVV10": [0.0, 0.0, 0.0], "optB88-vdW": [0.0, 0.0, 0.0], "RPBE": [0.0, 0.0, 0.0], "range": [0.0, 0.0, 0.0], "range_without_RPBE": [0.0, 0.0, 0.0]}}}, "in_rev-vdW-DF2": {"apart": {"Ti(N(CH3)2)3(Cp)*": "Ti to 2 Ti; N to 1 Ti (×2); C to 1 Ti (×3); H to 1 Ti (×3); C to 3 Ti (×2); C to 2 Ti"}, "along_the_path": {"before": {"eV_against_the_top_on_the_structures_mesh": -0.1, "parting_C33–H34_Å": 1.21, "bonded": "Ti to 3 Ti; N to 1 Ti (×2); C to 3 Ti; H to 1 Ti (×2); C to 2 Ti (×3); C to 1 Ti"}, "top": {"eV_against_the_top_on_the_structures_mesh": 0.0, "parting_C33–H34_Å": 1.54, "bonded": "Ti to 2 Ti; N to 1 Ti (×2); C to 3 Ti; H to 1 Ti; C to 2 Ti (×3); H to 2 Ti; C to 1 Ti"}, "after": {"eV_against_the_top_on_the_structures_mesh": -1.09, "parting_C33–H34_Å": 3.75, "bonded": "Ti to 3 Ti; N to 1 Ti (×2); C to 1 Ti (×2); C to 3 Ti; H to 1 Ti; C to 2 Ti (×3); H to 3 Ti"}}, "at_the_top": {"bonds_to_the_slab_Å": {"Ti1–Ti(l)": [3.09, 3.24], "N6–Ti(l)": [2.15], "N15–Ti(l)": [2.17], "C29–Ti(l)": [2.27, 2.31, 2.52], "H30–Ti(l)": [2.03], "C31–Ti(l)": [2.29, 2.3], "C33–Ti(l)": [2.42, 2.46], "H34–Ti(l)": [1.84, 1.93], "C35–Ti(l)": [2.12], "C37–Ti(l)": [2.31, 2.42]}, "own_bonds_Å": {"Ti1–N6": 2.13, "C2–N6": 1.48, "N6–C7": 1.48, "Ti1–N15": 2.06, "C11–N15": 1.47, "N15–C16": 1.48, "Ti1–N24": 1.95, "C20–N24": 1.45, "N24–C25": 1.45, "C29–H30": 1.15, "C29–C31": 1.53, "Ti1–C33": 2.14, "C31–C33": 1.5, "C33–C35": 1.47, "C29–C37": 1.51, "C35–C37": 1.47}, "bader_charge_e": "not given, as its basins were doubtful", "work_function_eV": {"the_layer_alone": 3.52, "with_it": 3.15}, "moment_of_the_cell_μB": {"the_layer_alone": 6.02, "with_it": 1.38}, "wavenumbers_cm-1": "790i 60 65 66 71 94 107 111 119 130 143 151 160 166 176 183 186 197 209 211 224 225 235 247 265 285 297 301 329 345 354 383 407 434 459 471 486 535 545 550 675 692 759 808 865 868 871 876 935 939 976 983 1014 1017 1036 1040 1051 1055 1057 1082 1086 1091 1101 1111 1115 1129 1170 1185 1191 1196 1220 1237 1267 1371 1374 1383 1395 1397 1407 1409 1414 1416 1425 1426 1427 1432 1434 1438 1442 1450 1455 1488 2362 2841 2845 2847 2849 2852 2861 2864 2876 2878 2893 2896 2919 2927 2953 2959 2965 2975 2997 3007 3020 3062", "sum_of_the_atoms_moments_without_their_signs_μB": {"about": "Some moments are opposed, so a change in the cell's moment may be one of their order.", "the_layer_alone": 6.6, "with_it": 4.6}, "structure_Å": "Ti1 0.00 0.00 4.60; C2 -2.91 -0.59 5.36; H3 -2.65 -0.53 6.43; H4 -2.74 -1.63 5.03; H5 -3.99 -0.38 5.25; N6 -2.10 0.35 4.57; C7 -2.26 1.70 5.14; H8 -1.72 2.44 4.53; H9 -1.90 1.74 6.19; H10 -3.33 2.01 5.15; C11 1.40 2.77 5.12; H12 2.22 3.42 4.72; H13 0.44 3.21 4.81; H14 1.47 2.82 6.22; N15 1.53 1.39 4.63; C16 2.77 0.78 5.15; H17 2.87 -0.25 4.79; H18 3.66 1.35 4.82; H19 2.77 0.77 6.26; C20 -0.23 -1.94 6.96; H21 -0.47 -2.64 6.15; H22 0.66 -2.34 7.49; H23 -1.07 -1.94 7.69; N24 0.02 -0.60 6.45; C25 0.22 0.32 7.55; H26 0.38 1.35 7.18; H27 -0.65 0.34 8.23; H28 1.11 0.05 8.16; C29 -0.45 -3.96 3.34; H30 -1.31 -4.23 4.06; C31 -0.40 -2.44 3.16; H32 -1.39 -1.97 3.33; C33 0.77 -1.87 3.90; H34 1.82 -1.35 2.91; C35 1.49 -3.03 4.44; H36 2.25 -2.98 5.23; C37 0.90 -4.28 3.94; H38 1.05 -5.22 4.48; Ti(l) 1.68 1.83 2.51; Ti(l) 0.50 -0.92 1.69; Ti(l) -2.72 0.27 2.51; Ti(l) 0.86 -5.56 1.89; Ti(l) -0.26 -3.43 1.09; Ti(l) -2.34 -4.78 2.40; Ti(l) 2.32 -3.16 2.49"}}, "notes": ["Ti(N(CH3)2)3(Cp)* is bound differently on the clean face (N to 1 Si), so the two faces' values are of unlike states.", "Ti(N(CH3)2)3(Cp)* is taken as it lands from the gas, with no full bond from its Ti to the slab. A form with one may be much lower, and may be the one in which it lands on another face.", "The two faces' tops are bound in unlike ways, so their difference includes a change of path."], "doubts": ["Some of these results are doubtful; see the notes after them."], "notes_on_the_results": {"doubts": ["Ti(N(CH3)2)3(Cp)* had the program's warning on its electronic state: changed order.", "In rev-vdW-DF2 1 of 4 starts of Ti(N(CH3)2)3(Cp)* didn't stay as they were. The lowest of those became Ti(cyclo[CCHCHCHCH])(N(CH3)2)3* + H*, 1.24 eV below the given state, which may be short-lived.", "The top had the program's warning on its electronic state: changed order.", "The layer alone has a moment in r²SCAN+rVV10 that differs from rev-vdW-DF2's by over 2 μB, so that energy may include the slab's own magnetism."]}, "run_times": ["a search for a fragment's layers with the learned potential PET-MAD (139 atoms): 6,732 s on 16 vCPUs (AMD EPYC).", "anneals by molecular dynamics, and relaxations with a learned potential, and not DFT (128 atoms): 128 s on one shared H100.", "relaxations with a learned potential, and not DFT (128 atoms): 1 s on one shared H100.", "rev-vdW-DF2 relaxation of a slab in our DFT code, 4 runs (128 atoms): 596 to 873 s each on 16 vCPUs (AMD EPYC).", "rev-vdW-DF2 single point on a slab in our DFT code, with a search for lower electronic states, 4 runs (128 to 166 atoms): 262 to 1,573 s each on 16 vCPUs (AMD EPYC).", "a search for a fragment's poses with the learned potential PET-MAD (166 atoms): 3,162 s on 16 vCPUs (Intel Xeon).", "a search for a step's saddles with the learned potential PET-MAD (166 atoms): 2,192 s on 16 vCPUs (Intel Xeon).", "rev-vdW-DF2 search for a saddle and its ends in our DFT code, with the learned potential PET-MAD choosing the steps (166 atoms): 8,321 s on 16 vCPUs (Intel Xeon).", "r²SCAN+rVV10 single point on a slab in our DFT code, with a search for lower electronic states, 2 runs (128 to 166 atoms): 755 to 1,917 s each on 16 vCPUs (AMD EPYC).", "optB88-vdW single point on a slab in our DFT code, with a search for lower electronic states, 2 runs (128 to 166 atoms): 408 to 455 s each on 16 vCPUs (AMD EPYC).", "RPBE single point on a slab in our DFT code, with a search for lower electronic states, 2 runs (128 to 166 atoms): 278 to 560 s each on 16 vCPUs (AMD EPYC).", "rev-vdW-DF2 force constants of an adsorbate by finite differences in our DFT code, 7 runs (166 atoms): 2,035 to 3,724 s each on 16 vCPUs (AMD EPYC, Intel Xeon)."]}